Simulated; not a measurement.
{"formula": "Ag3Zr2F14", "space_group": "P-1", "property": "band gap and magnetic moments under pressure", "method": {"name": "r²SCAN, from cells of slightly less and more volume with the shape and atoms relaxed, at 0 K", "program": "dft", "known_error": "In our tests of r²SCAN on nine mostly stiff crystals without moments, the gap's dE/d ln V was on average 1.0 eV from the measured one and its dE/dP 7 meV per GPa, though a soft crystal's error per GPa can be many times that, and those tests say nothing of a magnet's slopes."}, "notes": ["The remaining notes are on the crystal's structure and ground state.", "r²SCAN can choose the wrong magnetic order, or give one to a crystal that really has none."], "caution": "The crystal's structure or ground state is in some doubt; see the notes after the results.", "values": {"gap_slope_with_pressure_meV_per_GPa": null, "gap_slope_with_log_volume_eV": null, "least_direct_gap_slope_with_log_volume_eV": null, "log_moment_slope_with_log_volume": null, "hydrostatic_bulk_modulus_GPa": null}, "structure": {"cell": {"a": 5.647, "b": 5.703, "c": 9.253, "alpha": 87.9, "beta": 88.64, "gamma": 71.9}, "sites": [["Ag", "1a", 0, 0, 0], ["Ag", "2i", 0.1832, 0.1923, 0.6073], ["Zr", "2i", 0.4051, 0.4061, 0.214], ["F", "1b", 0, 0, 0.5], ["F", "1e", 0.5, 0.5, 0], ["F", "2i", 0.1556, 0.2868, 0.126], ["F", "2i", 0.1576, 0.5098, 0.3904], ["F", "2i", 0.1699, 0.7652, 0.1729], ["F", "2i", 0.3086, 0.8982, 0.8573], ["F", "2i", 0.3588, 0.419, 0.7113], ["F", "2i", 0.4957, 0.8614, 0.618]], "relaxed_in": "r²SCAN", "starting_structure": "a calculated one from the Materials Project"}, "ground_state": {"method": "r²SCAN", "program": "dft", "energy_above_hull_meV_per_atom": 25, "band_gap_eV": 1.01, "magnetic_order": "antiferromagnetic"}, "notes_on_the_results": {"notes": ["Under pressure the structure rearranges, with atoms moving by up to 0.15 Å, so the numbers that follow may be far off, and don't count as results. With 2% less and more volume (steps of 0.02 in ln V), and the shape and atoms relaxed, in the same magnetic order, the pressure changes by +0.69 and −0.65 GPa, which is a bulk modulus of 33.6 GPa. Each 1% of volume changes a by 0.86%, b by 0.39% and c by −0.10%, and the angles too. The r²SCAN gap changes by +21 meV when squeezed and by −17 meV when stretched, so dE/d ln V is −0.94 eV and dE/dP is 28.1 meV per GPa. The least direct gap changes by +22 meV when squeezed and by −20 meV when stretched, so its dE/d ln V is −1.06 eV and its dE/dP is 31.4 meV per GPa. The integral of the spin density's size, which is 0.14 μB per atom, changes by −0.05% when squeezed and by +0.08% when stretched, so d ln m/d ln V is 0.03.", "The remaining notes are on the crystal's structure and ground state.", "The crystal's relaxation began in space group C2/m with 19 atoms in the primitive cell, and didn't keep that symmetry.", "Without a U, the gap in r²SCAN of a compound with moments on an open d shell can be several times too narrow."]}, "run_times": {"this_property": ["r²SCAN relaxation in a fixed cell, 11 runs (38 atoms, 96 k-points, spin-polarised): from 88 s (4 steps) to 5.9 min (6 steps) on 16 vCPUs, summing to 32 min.", "r²SCAN single point with band energies, 3 runs (38 atoms, 96 k-points, spin-polarised): from 67 s (bands at 49 k-points) to 85 s (bands at 80 k-points) on 16 vCPUs (AMD EPYC), summing to 3.9 min.", "Together these used 9.6 vCPU-hours."]}}